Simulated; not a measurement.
{"formula": "MoCr2MnAl2", "space_group": "P4mm", "property": "vacancy", "of": {"defect": "Mo vacancy", "charge": 0}, "method": {"name": "r²SCAN supercell, relaxed in a fixed cell", "program": "dft", "known_error": "In 25 pure metals the vacancy's energy was 0.3 eV from the measured one on average and up to 1.1 eV off; no alloy or metallic compound was checked, and of magnetic compounds only two oxides, whose O vacancies were 0.3 and 0.9 eV too high."}, "notes": ["It is in a ferrimagnetic supercell of 60 atoms that repeats every 9.7 Å.", "In the compound the chemical potential of Mo is at most its element's, and wherever it is lower, the vacancy costs less by as much.", "The remaining notes are on the crystal's structure and ground state.", "r²SCAN puts the magnetic metals Cr, Fe and Co too low in energy beside many of their compounds, so one that has been made can seem unstable, most of all where that element is among its competing phases.", "r²SCAN can give a metal moments that are too large, or that the real one lacks, and can choose the wrong order.", "r²SCAN's large moments on Cr made several metals' volumes over 5% too large in our tests."], "structure": {"cell": {"a": 3.082, "c": 8.826}, "sites": [["Mo", "1a", 0, 0, 0], ["Cr", "1a", 0, 0, 0.3576], ["Cr", "1b", 0.5, 0.5, 0.5041], ["Mn", "1b", 0.5, 0.5, 0.8421], ["Al", "1a", 0, 0, 0.6786], ["Al", "1b", 0.5, 0.5, 0.1768]], "relaxed_in": "r²SCAN", "starting_structure": "a calculated one, made by putting other elements into a structure from the Materials Project or the Crystallography Open Database and relaxing it with the learned potential PET-OMat"}, "values": {"formation_energy_with_its_atom_put_in_its_element_eV": 1.29, "the_same_with_no_atom_moved_eV": 1.56, "element_as": "bcc Mo (space group Im-3m)", "change_of_net_moment_muB": 2.0}, "ground_state": {"method": "r²SCAN", "program": "dft", "energy_above_hull_meV_per_atom": 104, "magnetic_order": "ferrimagnetic"}, "notes_on_the_results": {"notes": ["Relaxing moves the nearest atoms: 4 Mn by 0.09 Å inwards; 5 Al by between 0.14 Å inwards and 0.06 Å outwards; 4 Mo by 0.01 Å outwards.", "A learned potential (PET-OMat) gave DFT its first guess. It also pushed the atoms around this vacancy to look for other minima, and the lowest that it reached in that way led DFT to a higher form. Also relaxed: the same site from a pushed guess, 0.31 eV higher (its largest move is Mn's 2.45 Å and its shortest new contact is Mn–Mn at 2.67 Å). That comparison is only on the relaxation's coarser k-points."]}, "run_times": {"this_property": ["The learned potential PET-OMat, relaxations of a supercell with a vacancy (59 atoms, 1 defect position): 25 s on 16 vCPUs (AMD EPYC).", "r²SCAN relaxation in a fixed cell, 3 runs (3×3×3 k-mesh, spin-polarised): from 2.4 min (59 atoms, 5 steps) to 3.8 min (59 atoms, 6 steps) on 16 vCPUs (AMD EPYC), summing to 8.7 min.", "r²SCAN single point, 3 runs (spin-polarised): from 59 s (6 atoms, 1,800 k-points) to 8.9 min (59 atoms, 180 k-points) on 16 vCPUs, summing to 12 min.", "r²SCAN single point (6 atoms, 270 k-points, spin-polarised): 36 s on 4 vCPUs (Intel Xeon).", "Together these used 5.6 vCPU-hours.", "Its runs, timed or not, include those on the perfect crystal, but not any shared ones behind its element's energy."]}}